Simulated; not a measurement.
{"formula": "Sr2PtIrO6", "space_group": "C2/m", "property": "infrared spectrum", "method": {"name": "r²SCAN, from the harmonic vibrations at Γ and the Born charges, with those charges from Berry phases, and with the electronic permittivity in HSE06", "program": "dft", "known_error": "In our tests of r²SCAN on 200 measured infrared and Raman lines of 41 crystals, half of the frequencies were within 1.6% and nine in ten within 7%, soft ones worst, but no intensity was compared with a measurement; none of those tests was on a magnet."}, "notes": ["In our tests HSE06's electronic permittivity was 5% below the measured one in MnO, and 7 to 25% below PBEsol+U's in four oxides.", "By symmetry, the optical modes are 7Ag + 5Bg, seen in Raman spectra alone; and 6Au + 9Bu, seen in infrared spectra alone.", "Only a few kinds of bond are examined in naming a mode's motion, so it may also stretch others.", "The lines are at their harmonic, transverse frequencies. Stability away from Γ wasn't calculated. Intensities are areas, averaged over directions and for a mole of the formula as it's written. A relative one has the largest as 100, and is null where symmetry forbids the line. Brackets give the direction of the field that is absorbed. Only the main shares of the kinetic energy are given.", "The remaining notes are on the crystal's structure and ground state.", "The ground state's two gaps alone don't show whether spin–orbit coupling has inverted the bands.", "With spin–orbit coupling a gap in r²SCAN is usually too narrow, unless the bands are inverted, so it needn't be nearer the real one than the gap without.", "The magnetic orders were compared without spin–orbit coupling, which is strong on Ir, and can change which is lowest.", "r²SCAN can choose the wrong magnetic order, or give one to a crystal that really has none."], "caution": "Some of these results are doubtful; see the notes after them.", "structure": {"cell": {"a": 10.709, "b": 5.384, "c": 4.956, "beta": 108.01}, "sites": [["Sr", "4i", 0.2282, 0, 0.713], ["Pt", "2a", 0, 0, 0], ["Ir", "2d", 0, 0.5, 0.5], ["O", "4i", 0.3302, 0, 0.2305], ["O", "8j", 0.0747, 0.2473, 0.3046]], "relaxed_in": "r²SCAN", "starting_structure": "a calculated one from the Alexandria database"}, "values": {"infrared_active_lines": 15, "strongest_line_cm-1": 631, "its_intensity_km_per_mol": 2183, "total_intensity_km_per_mol": 10409, "highest_polar_longitudinal_frequency_cm-1": 719, "lines": [{"frequency_cm-1": 105, "symmetry": "Au (∥ b)", "relative_intensity": 5, "raman_active": false, "kinetic_energy": "Sr 72%, Pt 15%"}, {"frequency_cm-1": 131, "symmetry": "Ag", "relative_intensity": null, "raman_active": true, "kinetic_energy": "Sr 98%"}, {"frequency_cm-1": 133, "symmetry": "Bu (⊥ b)", "relative_intensity": 3, "raman_active": false, "kinetic_energy": "Sr 70%, Pt 20%"}, {"frequency_cm-1": 142, "symmetry": "Bu (⊥ b)", "relative_intensity": 5, "raman_active": false, "kinetic_energy": "Pt 60%, Sr 21%, Ir 17%"}, {"frequency_cm-1": 143, "symmetry": "Bg", "relative_intensity": null, "raman_active": true, "kinetic_energy": "Sr 77%, O 23%"}, {"frequency_cm-1": 166, "symmetry": "Ag", "relative_intensity": null, "raman_active": true, "kinetic_energy": "Sr 99%"}, {"frequency_cm-1": 176, "symmetry": "Bu (⊥ b)", "relative_intensity": 14, "raman_active": false, "kinetic_energy": "Sr 46%, Ir 35%, O 16%"}, {"frequency_cm-1": 176, "symmetry": "Bg", "relative_intensity": null, "raman_active": true, "kinetic_energy": "O 87%"}, {"frequency_cm-1": 186, "symmetry": "Au (∥ b)", "relative_intensity": 0, "raman_active": false, "kinetic_energy": "Pt 45%, O 29%, Ir 26%"}, {"frequency_cm-1": 204, "symmetry": "Bu (⊥ b)", "relative_intensity": 0, "raman_active": false, "kinetic_energy": "Pt 48%, Ir 40%"}, {"frequency_cm-1": 227, "symmetry": "Bg", "relative_intensity": null, "raman_active": true, "kinetic_energy": "O 90%"}, {"frequency_cm-1": 245, "symmetry": "Ag", "relative_intensity": null, "raman_active": true, "kinetic_energy": "O 99%"}, {"frequency_cm-1": 268, "symmetry": "Au (∥ b)", "relative_intensity": 45, "raman_active": false, "kinetic_energy": "O 66%, Ir 30%"}, {"frequency_cm-1": 298, "symmetry": "Bu (⊥ b)", "relative_intensity": 37, "raman_active": false, "kinetic_energy": "O 80%, Ir 16%"}, {"frequency_cm-1": 339, "symmetry": "Au (∥ b)", "relative_intensity": 23, "raman_active": false, "kinetic_energy": "O 95%"}, {"frequency_cm-1": 351, "symmetry": "Bg", "relative_intensity": null, "raman_active": true, "kinetic_energy": "O 100%"}, {"frequency_cm-1": 374, "symmetry": "Ag", "relative_intensity": null, "raman_active": true, "kinetic_energy": "O 99%"}, {"frequency_cm-1": 376, "symmetry": "Bu (⊥ b)", "relative_intensity": 22, "raman_active": false, "kinetic_energy": "O 93%"}, {"frequency_cm-1": 429, "symmetry": "Ag", "relative_intensity": null, "raman_active": true, "kinetic_energy": "O 100%"}, {"frequency_cm-1": 449, "symmetry": "Au (∥ b)", "relative_intensity": 29, "raman_active": false, "kinetic_energy": "O 99%"}, {"frequency_cm-1": 464, "symmetry": "Bu (⊥ b)", "relative_intensity": 65, "raman_active": false, "kinetic_energy": "O 88%"}, {"frequency_cm-1": 614, "symmetry": "Au (∥ b)", "relative_intensity": 94, "raman_active": false, "kinetic_energy": "O 94%", "motion": "stretches Pt–O and Ir–O"}, {"frequency_cm-1": 631, "symmetry": "Bu (⊥ b)", "relative_intensity": 100, "raman_active": false, "kinetic_energy": "O 87%", "motion": "stretches Ir–O"}, {"frequency_cm-1": 659, "symmetry": "Bu (⊥ b)", "relative_intensity": 34, "raman_active": false, "kinetic_energy": "O 96%", "motion": "stretches Pt–O and Ir–O"}, {"frequency_cm-1": 661, "symmetry": "Ag", "relative_intensity": null, "raman_active": true, "kinetic_energy": "O 100%", "motion": "stretches Ir–O"}, {"frequency_cm-1": 683, "symmetry": "Bg", "relative_intensity": null, "raman_active": true, "kinetic_energy": "O 100%", "motion": "stretches Pt–O and Ir–O"}, {"frequency_cm-1": 713, "symmetry": "Ag", "relative_intensity": null, "raman_active": true, "kinetic_energy": "O 100%", "motion": "stretches Ir–O"}]}, "ground_state": {"method": "r²SCAN", "program": "dft", "energy_above_hull_meV_per_atom": 35, "magnetic_order": "antiferromagnetic"}, "notes_on_the_results": {"notes": ["The second strongest line, at 614 cm⁻¹, is 94% as strong as the strongest, so a small error could make them change places.", "The Born charges, as means over directions and each element's atoms, are 2.70 for Sr, −0.10 for Pt, 8.45 for Ir and −2.29 for O. A line's dipole needn't follow from the mean Born charges, since their principal values run from 2.29 to 3.45 for Sr, from −1.01 to 0.68 for Pt, from 3.96 to 11.09 for Ir and from −4.56 to −0.85 for O.", "Spin–orbit coupling may invert the bands, and these values, which leave it out, could then be far off.", "The remaining notes are on the crystal's structure and ground state.", "Without a U, the gap in r²SCAN of a compound with moments on an open d shell can be several times too narrow."]}, "run_times": {"this_property": ["r²SCAN finite-difference Γ-point phonons with their ground state (20 atoms, 160 k-points, spin-polarised): 17 min on 16 vCPUs (Intel Xeon).", "r²SCAN single point with Berry-phase polarisation, 19 runs (20 atoms, 7×7×7 k-mesh, spin-polarised): 38 s to 2.6 min each on 16 vCPUs, summing to 32 min.", "HSE06 single point (20 atoms, 30 k-points, spin-polarised): 97 s on 16 vCPUs (Intel Xeon).", "HSE06 DFPT permittivity and Born charges with their ground state (20 atoms, 30 k-points, further k-points of its own for the field's response, spin-polarised): 20 min on 32 vCPUs (Intel Xeon).", "Together these used 24 vCPU-hours."]}}